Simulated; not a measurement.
{"formula": "YbSnI4", "space_group": "P2/m", "property": "Mössbauer parameters", "of": {"nucleus": "119Sn"}, "method": {"name": "r²SCAN+rVV10", "program": "dft", "known_error": "In our tests its isomer shifts missed 27 measured ones by 0.12 mm/s on average, and its splittings were typically a quarter off, and too large for tin(II)."}, "notes": ["The parameters are for atoms at rest. Velocities are for the γ ray of 23.87 keV. The splitting has the sign of eQVzz, for the excited level's tabulated quadrupole moment Q of −132 mb (Stone, IAEA, INDC(NDS)-0833, 2021).", "The isomer shift is against CaSnO₃ or SnO₂, from the density at the nucleus by a straight line that is fitted to the measured shifts of 27 sites. How well it ranks similar crystals hasn't been tested.", "Spin–orbit coupling is left out, which can move the gradients at and beside Yb, Sn and I. In our tests it moved some heavy elements' by next to nothing, and Bi's in Bi₂Se₃ by over half.", "The remaining notes are on the crystal's structure and ground state.", "r²SCAN binds trivalent Yb too weakly, by about 0.6 eV for each Yb atom beyond its usual error, and divalent YbCl₂ by 0.4, in our tests against measurement.", "r²SCAN puts ytterbium's filled 4f states too high, so the real gap may be much wider than r²SCAN's.", "The ground state's two gaps alone don't show whether spin–orbit coupling has inverted the bands.", "With spin–orbit coupling a gap in r²SCAN+rVV10 is usually too narrow, unless the bands are inverted, so it needn't be nearer the real one than the gap without."], "values": {"sites": {"Sn": {"isomer_shift_mm_per_s": 4.05, "quadrupole_splitting_mm_per_s": -0.09, "Vzz_1e21_V_per_m2": 1.06, "asymmetry": 0.57, "Vzz_axis": "at 44° to its shortest bond (to I)"}}}, "structure": {"cell": {"a": 6.968, "b": 4.436, "c": 7.77, "beta": 90.44}, "sites": [["Yb", "1a", 0, 0, 0], ["Sn", "1f", 0, 0.5, 0.5], ["I", "2m", 0.2616, 0, 0.3255], ["I", "2n", 0.2566, 0.5, 0.8407]], "relaxed_in": "r²SCAN+rVV10", "starting_structure": "a calculated one from the Open Quantum Materials Database"}, "ground_state": {"method": "r²SCAN+rVV10", "program": "dft", "energy_above_hull_meV_per_atom": 0, "magnetic_order": "none"}, "notes_on_the_results": {"notes": ["By Löwdin's projections, Sn's valence shell holds 1.97 s and 1.67 p electrons, of which the p orbital along the axis of Vzz holds 0.55 electrons, and the two across it 0.56 each on average. These counts move charge from anions to cations, so they compare only between sites with like neighbours, and to about 0.03 electron. In our tests an imbalance of under 0.2 electron followed the gradient poorly. In a few test crystals an s electron was worth about +3.6 mm/s of shift, and a p electron −0.4."]}, "run_times": {"this_property": ["r²SCAN+rVV10 single point with electric field gradients (6 atoms, 168 k-points): 50 s on 4 vCPUs (Intel Xeon).", "r²SCAN+rVV10 single point (6 atoms, 168 k-points): 51 s on 4 vCPUs (Intel Xeon).", "Together these used 6.7 vCPU-minutes."]}}